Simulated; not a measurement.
{"formula": "La2IrSi2", "space_group": "C2/m", "property": "electric field gradients and quadrupole couplings", "method": {"name": "r²SCAN", "program": "dft", "known_error": "These runs use's own PAW data, which differ from the ground state's."}, "notes": ["The gradients are for atoms at rest. Vzz is the tensor's principal value of largest size. A coupling is the size of eQVzz/h, for the isotope's tabulated quadrupole moment Q (Stone, IAEA, INDC(NDS)-0833, 2021). A site's number counts its element's sites in the structure's order.", "Spin–orbit coupling is left out, which can move the gradients at and beside Ir. In our tests it moved some heavy elements' by next to nothing, and Bi's in Bi₂Se₃ by over half."], "caution": "Some of these results are doubtful; see the notes after them.", "structure": {"cell": {"a": 11.287, "b": 4.248, "c": 11.026, "beta": 117.75}, "sites": [["La", "4i", 0.1079, 0, 0.3994], ["La", "4i", 0.2881, 0, 0.8581], ["Ir", "4i", 0.4541, 0, 0.1928], ["Si", "4i", 0.0353, 0, 0.9128], ["Si", "4i", 0.3994, 0, 0.3855]], "relaxed_in": "r²SCAN", "starting_structure": "a calculated one from the Alexandria database"}, "values": {"sites": {"La1": {"Vzz_1e21_V_per_m2": -9.7, "asymmetry": 0.16, "isotope": "139La", "quadrupole_coupling_size_MHz": 48.3, "highest_NQR_line_MHz": 10.3}, "La2": {"Vzz_1e21_V_per_m2": -10.1, "asymmetry": 0.01, "isotope": "139La", "quadrupole_coupling_size_MHz": 50.3, "highest_NQR_line_MHz": 10.8}, "Ir": {"Vzz_1e21_V_per_m2": 43.8, "asymmetry": 0.06, "Vzz_axis": "at 87° to its shortest bond (to Si)", "isotope": "191Ir", "quadrupole_coupling_size_MHz": 863, "highest_NQR_line_MHz": 432}, "Si1": {"Vzz_1e21_V_per_m2": -1.99, "asymmetry": 0.82}, "Si2": {"Vzz_1e21_V_per_m2": 2.68, "asymmetry": 0.59}}}, "ground_state": {"method": "r²SCAN", "program": "dft", "energy_above_hull_meV_per_atom": 48, "magnetic_order": "none"}, "notes_on_the_results": {"notes": ["By Löwdin's projections in the DFT code, Ir's d orbitals hold 8.07 electrons, and dxy + dx²−y² − (dxz + dyz)/2 − dz² is −0.14, with z along the axis of Vzz. These counts move charge from anions to cations, so they compare only between sites with like neighbours, and to about 0.03 electron. A positive imbalance makes Vzz more positive, but uneven p orbitals, which aren't counted, often outweigh it.", "The gradient at Ir is less sure than the known error says.", "At La1, La2, Si1 and Si2, a coarser mesh of k-points may change the gradient by up to a quarter, or by 0.04 × 10²¹ V/m² where it is small.", "Where the asymmetry is near 1, Vzz's sign and axis say little."]}, "run_times": {"this_property": ["r²SCAN single point with electric field gradients (10 atoms, 1,800 k-points): 40 s on 16 vCPUs (AMD EPYC).", "r²SCAN single point with electric field gradients on a coarser k-mesh as a check (10 atoms, 960 k-points): 2.0 min on 4 vCPUs (Intel Xeon).", "r²SCAN single point (10 atoms, 450 k-points): 16 s on 16 vCPUs (AMD EPYC).", "Together these used 23 vCPU-minutes."]}}